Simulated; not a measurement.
{"formula": "Zr3V3C", "space_group": "Fd-3m", "property": "Raman spectrum", "method": {"name": "harmonic modes at Γ, from force constants by displacements in r²SCAN", "program": "The DFT code, with our own scripts for the modes and their symmetries", "known_error": "In our tests on 8 metals, half of 23 measured Raman lines were met within 2.1%, but three were 13 to 15% off."}, "notes": ["The lines' areas aren't calculated.", "The magnetic order has less symmetry than the atoms, and the modes are averaged over its domains, so any splitting that it causes is left out.", "Scattering by magnons is left out.", "The k-points can move a metal's low modes far: in our tests a denser mesh raised one by half in one metal, and made a large imaginary one real in another.", "The remaining notes are on the crystal's structure and ground state.", "r²SCAN can give a metal moments that are too large, or that the real one lacks, and can choose the wrong order."], "caution": "Some of these results are doubtful; see the notes after them.", "structure": {"origin_choice": 2, "cell": {"a": 12.302}, "sites": [["Zr", "48f", 0.4359, 0.125, 0.125], ["V", "16c", 0, 0, 0], ["V", "32e", 0.2012, 0.2012, 0.2012], ["C", "16d", 0.5, 0.5, 0.5]], "relaxed_in": "r²SCAN", "starting_structure": "a calculated one from the Materials Project"}, "values": {"lines_allowed_by_symmetry": 9, "strongest_line_cm-1": null, "strongest_line_percent_of_area": null, "strongest_line_efficiency_1e-9_per_cm_per_sr": null, "total_efficiency_1e-9_per_cm_per_sr": null, "lines": [{"frequency_cm-1": 131, "symmetry": "Eg", "kinetic_energy_and_motion": "Zr 79%, V 21%"}, {"frequency_cm-1": 138, "symmetry": "T2g", "kinetic_energy_and_motion": "Zr 95%"}, {"frequency_cm-1": 138, "symmetry": "Eg", "kinetic_energy_and_motion": "V 79%, Zr 21%"}, {"frequency_cm-1": 143, "symmetry": "T2g", "kinetic_energy_and_motion": "Zr 80%, V 20%"}, {"frequency_cm-1": 148, "symmetry": "A1g", "kinetic_energy_and_motion": "Zr 100%"}, {"frequency_cm-1": 153, "symmetry": "T2g", "kinetic_energy_and_motion": "V 82%, Zr 18%"}, {"frequency_cm-1": 204, "symmetry": "T2g", "kinetic_energy_and_motion": "V 92%"}, {"frequency_cm-1": 242, "symmetry": "T2g", "kinetic_energy_and_motion": "Zr 99%"}, {"frequency_cm-1": 247, "symmetry": "A1g", "kinetic_energy_and_motion": "V 100%"}], "optical_modes_by_where_symmetry_allows_them": {"Raman": "2A1g + 2Eg + 5T2g", "infrared": "8T1u", "neither Raman nor infrared": "4A2u + 4Eu + 3T1g + 5T2u"}}, "ground_state": {"method": "r²SCAN", "program": "dft", "energy_above_hull_meV_per_atom": 87, "magnetic_order": "antiferromagnetic"}, "notes_on_the_results": {"notes": ["In r²SCAN the crystal has no gap, so any laser would be in resonance.", "Its stability wasn't tested further by a spectrum from frozen waves.", "The remaining notes are on the crystal's structure and ground state.", "In its magnetic order, a distortion strains the crystal by up to 0.7% and shifts atoms by up to 0.01 Å, which is averaged out in the structure that is given."]}, "run_times": {"this_property": ["r²SCAN finite-difference Γ-point phonons with their ground state (28 atoms, 192 k-points, spin-polarised): 2.9 h on 16 vCPUs (AMD EPYC)."]}}